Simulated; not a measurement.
{"formula": "LiAgP2S6", "space_group": "C2/c", "property": "effective masses", "method": {"name": "r²SCAN without spin–orbit coupling or phonons, as the bare bands' conductivity masses, averaged over each edge's carriers at 300 K", "program": "The DFT code and BoltzTraP2 26.3.1", "known_error": "In our tests against HSE06 with spin–orbit coupling, r²SCAN's mean masses were 8% off for the electrons of 12 semiconductors and 13% off for the holes of nine, which were mostly too light."}, "notes": ["A carrier's mass is the harmonic mean over directions.", "The distance to the next band is the least at one k-point, among the states within 0.1 eV of the edge.", "A density-of-states mass gives the effective density of states at 300 K, and can lie under the conductivity mass where a band isn't parabolic.", "Coordinates of k are in the reciprocal axes of the conventional cell.", "The remaining notes are on the crystal's structure and ground state.", "r²SCAN puts Cu's and Ag's filled d levels too high, so such a compound's gap is typically 0.6 to 1.1 eV too narrow, and can close."], "caution": "The crystal's structure or ground state is in some doubt; see the notes after the results.", "values": {"electron_mass_mₑ": 1.5, "electron_masses_by_direction_mₑ": {"at 10° from the normal to the ab plane": 1.0, "along b": 2.0, "at 10° from a": 2.2}, "electron_density_of_states_mass_mₑ": 1.4, "effective_density_of_conduction_states_at_300_K_per_cm3": 4e+19, "conduction_bottom_at": "Γ", "distance_to_the_next_conduction_band_eV": 0.12, "hole_mass_mₑ": 1.9, "hole_masses_by_direction_mₑ": {"at 29° from [101]": 0.96, "at 11° from [10−1]": 2.4, "along b": 8.3}, "hole_density_of_states_mass_mₑ": 3.5, "effective_density_of_valence_states_at_300_K_per_cm3": 1.6e+20, "valence_top_at": "near k = (0.42, 0, −0.42)", "distance_to_the_next_valence_band_eV": 0.22}, "structure": {"cell": {"a": 12.435, "b": 11.765, "c": 6.127, "beta": 110.03}, "sites": [["Li", "4e", 0, 0.1445, 0.25], ["Ag", "4e", 0, 0.7223, 0.25], ["P", "8f", 0.2159, 0.4186, 0.2569], ["S", "8f", 0.1161, 0.0726, 0.6487], ["S", "8f", 0.1446, 0.2674, 0.1385], ["S", "8f", 0.1383, 0.4471, 0.5173]], "relaxed_in": "r²SCAN", "starting_structure": "a calculated one from the Alexandria database"}, "ground_state": {"method": "r²SCAN", "program": "dft", "energy_above_hull_meV_per_atom": 59, "magnetic_order": "none"}, "notes_on_the_results": {"notes": ["The remaining notes are on the crystal's structure and ground state.", "The crystal's relaxation moved far from the starting structure."]}, "run_times": {"this_property": ["r²SCAN single point with band energies, 6 runs (20 atoms, 24 k-points): from 10 s (bands at 39 k-points) to 36 s (bands at 320 k-points) on 16 vCPUs, summing to 2.0 min.", "r²SCAN single point with band energies (20 atoms, 24 k-points, bands at 1 k-point): 12 s on 4 vCPUs (Intel Xeon).", "BoltzTraP2, band interpolation and Boltzmann transport (20 atoms, 5 bands, 687 irreducible k-points): 15 s on 4 vCPUs (AMD EPYC).", "Together these used 34 vCPU-minutes."]}}